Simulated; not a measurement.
{"formula": "ZnMnGa4S8", "space_group": "C2", "property": "dielectric response", "method": {"name": "r²SCAN finite displacements for the vibrations and the Born charges, by forces and Berry phases, and HSE06 perturbation theory for the electronic permittivity, at 0 K, in its magnetic order and averaged over that order's domains", "program": "dft", "known_error": "In our tests of this method on magnetic insulators in which HSE06 gave a value, most of them with a U, the electronic permittivity was typically 5% from the measured one (12 crystals, whose mean errors reached 10%), and the static one typically 7% (15, many measured at room temperature, whose mean errors reached 21%)."}, "notes": ["The indices and the reflectance, at normal incidence, hold well below the gap and above the vibrations, and the polarisability is by Clausius and Mossotti's relation. A single permittivity is a mean over directions, and the single index and the reflectance follow from the mean electronic permittivity. The principal indices are listed lowest first, and the birefringence is their spread.", "Tensors have x along a and y in the plane of a and b, and a Born tensor is that of the atom at its site's listed position, with a row for each direction of the field. An element's sites are numbered in the structure's order.", "The listed frequencies are harmonic, at Γ and transverse, with each degenerate set given once. Stability away from Γ wasn't calculated.", "The static permittivity is for a cell that keeps its shape, so it leaves out any part from a piezoelectric strain.", "The remaining notes are on the crystal's structure and ground state.", "r²SCAN can choose the wrong magnetic order, or give one to a crystal that really has none."], "caution": "Some of these results are doubtful; see the notes after them.", "structure": {"cell": {"a": 7.604, "b": 10.358, "c": 7.605, "beta": 90.03}, "sites": [["Zn", "2a", 0, 0, 0], ["Mn", "2b", 0, 0.4992, 0.5], ["Ga", "2a", 0, 0.4989, 0], ["Ga", "2b", 0, 1.0004, 0.5], ["Ga", "4c", 0.2493, 0.2497, 0.7534], ["S", "4c", 0.001, 0.8708, 0.7453], ["S", "4c", 0.0039, 0.3673, 0.2401], ["S", "4c", 0.241, 0.1322, 0.4994], ["S", "4c", 0.2445, 0.6283, 0.9959]], "relaxed_in": "r²SCAN", "starting_structure": "a guess, made by putting other elements into another crystal's structure, and relaxing or resizing it with learned potentials"}, "values": {"static_permittivity": 8.24, "electronic_permittivity": 5.21, "ionic_permittivity": 3.03, "refractive_index": 2.28, "principal_refractive_indices": [2.277, 2.278, 2.295], "birefringence": 0.018, "reflectance_below_the_gap": 0.153, "electronic_polarisability_Å3_per_formula_unit": 41.8, "static_permittivity_tensor": [[8.06, 0, -0.01], [0, 8.61, 0], [-0.01, 0, 8.06]], "electronic_permittivity_tensor": [[5.19, 0, 0], [0, 5.27, 0], [0, 0, 5.18]], "born_charges_e": [{"site": "Zn", "mean": 2.04, "tensor": [[2.2, 0, 0.3], [0, 1.71, 0], [-0.29, 0, 2.2]]}, {"site": "Mn", "mean": 1.86, "tensor": [[2.0, 0, 0.25], [0, 1.58, 0], [-0.27, 0, 2.01]]}, {"site": "Ga1", "mean": 2.67, "tensor": [[2.74, 0, -0.51], [0, 2.52, 0], [0.51, 0, 2.74]]}, {"site": "Ga2", "mean": 2.69, "tensor": [[2.76, 0, -0.5], [0, 2.53, 0], [0.49, 0, 2.77]]}, {"site": "Ga3", "mean": 2.67, "tensor": [[2.41, -0.01, 0.2], [0.01, 3.18, -0.01], [-0.21, 0.01, 2.41]]}, {"site": "S1", "mean": -1.85, "tensor": [[-1.48, -0.61, 0.14], [-0.57, -1.85, 0.13], [0.11, 0.14, -2.21]]}, {"site": "S2", "mean": -1.8, "tensor": [[-1.42, -0.62, 0.11], [-0.55, -1.82, 0.14], [0.11, 0.1, -2.16]]}, {"site": "S3", "mean": -1.81, "tensor": [[-2.18, -0.11, -0.11], [-0.15, -1.84, -0.56], [-0.12, -0.62, -1.43]]}, {"site": "S4", "mean": -1.83, "tensor": [[-2.19, -0.13, -0.11], [-0.11, -1.84, -0.56], [-0.13, -0.61, -1.47]]}], "infrared_active_frequencies_cm-1": [62, 71, 83, 87, 93, 107, 108, 109, 113, 121, 138, 138, 143, 167, 176, 223, 242, 245, 251, 261, 267, 270, 276, 308, 310, 321, 322, 324, 333, 337, 346, 346, 354, 354, 356, 359, 362, 365, 371], "permittivity_that_each_adds": [0.0, 0.0, 0.0, 0.0, 0.0, 0.13, 0.13, 0.0, 0.01, 0.0, 0.03, 0.03, 0.01, 0.41, 0.0, 0.0, 0.0, 0.07, 0.09, 0.04, 0.08, 0.06, 0.21, 0.08, 0.0, 0.47, 0.01, 0.54, 0.12, 0.35, 0.0, 0.0, 0.03, 0.0, 0.03, 0.07, 0.01, 0.02, 0.0], "other_optical_frequencies_cm-1": [], "highest_polar_longitudinal_frequency_cm-1": 393}, "ground_state": {"method": "r²SCAN", "program": "dft", "energy_above_hull_meV_per_atom": 1, "magnetic_order": "antiferromagnetic"}, "notes_on_the_results": {"notes": ["Those differ slightly, which adds to the error of any difference between the runs, and can by itself fail a check.", "Perturbation theory here doesn't take r²SCAN with spin, so the electronic permittivity is HSE06's, on the same structure. The field's k-mesh was a little too coarse. So HSE06's response is corrected by half of the change that PBEsol+U shows from that mesh to a converged one, since HSE06's electronic permittivity changed by about that share in our tests. Uncorrected, the mean electronic permittivity is 5.14.", "Of the 3.03 that the ions add to the mean permittivity, 0.54 comes from the vibration at 324 cm⁻¹ (kinetic energy 66% S and 30% Ga), 0.47 from that at 321 cm⁻¹ (65% S and 33% Ga) and 0.41 from that at 167 cm⁻¹ (59% Ga and 41% S). The lowest vibration that adds 0.1 or more is at 107 cm⁻¹ (37% S, 27% Ga, 20% Zn and 16% Mn), and adds 0.13. The polar vibrations' mean frequency, weighted by what each adds and taken over inverse squares, is 215 cm⁻¹.", "The lowest optical vibration's kinetic energy is 47% Ga, 30% S, 12% Zn and 11% Mn, and the highest one's 83% S and 15% Ga.", "For comparison, the crystal was relaxed again and calculated wholly in PBEsol, with a U of 3.9 eV on Mn. Its volume there is 2.0% smaller. Its gap on the k-mesh is then 2.31 eV. That gives a mean electronic permittivity of 6.14 and a static one of 9.13, with the lowest vibration at 58 cm⁻¹. That relaxation, and any run in PBEsol with phonons or Berry phases, count in this record's times, but not in its values.", "The remaining notes are on the crystal's structure and ground state.", "Without a U, the gap in r²SCAN of a compound with moments on an open d shell can be several times too narrow."]}, "run_times": {"this_property": ["r²SCAN finite-difference Γ-point phonons with their ground state (28 atoms, 36 k-points, spin-polarised): 31 min on 16 vCPUs (Intel Xeon).", "r²SCAN single point with Berry-phase polarisation, 85 runs (28 atoms, 45 k-points, spin-polarised): 24 s to 1.7 min each on 16 vCPUs, summing to 88 min.", "HSE06 single point (28 atoms, 12 k-points, spin-polarised): 52 s on 16 vCPUs (AMD EPYC).", "HSE06 DFPT permittivity and Born charges with their ground state (28 atoms, 12 k-points, spin-polarised): 34 min on 32 vCPUs (AMD EPYC).", "PBEsol+U single point, 3 runs (28 atoms, spin-polarised): from 22 s (20 k-points) to 80 s (72 k-points) on 16 vCPUs (Intel Xeon), summing to 2.8 min.", "PBEsol+U single point with band energies, 4 runs (28 atoms, spin-polarised): from 62 s (84 k-points, bands at 7 k-points) to 3.2 min (72 k-points, bands at 84 k-points) on 16 vCPUs (Intel Xeon), summing to 7.4 min.", "PBEsol+U DFPT permittivity and Born charges with their ground state (28 atoms, 12 k-points, spin-polarised): 4.1 min on 16 vCPUs (Intel Xeon).", "PBEsol+U DFPT permittivity and Born charges with their ground state (28 atoms, 36 k-points, further k-points of its own for the field's response, spin-polarised): 12 min on 16 vCPUs (Intel Xeon).", "PBEsol+U relaxation (28 atoms, 20 k-points, spin-polarised, 5 steps): 39 s on 16 vCPUs (Intel Xeon).", "PBEsol+U DFPT Γ-point phonons, permittivity and Born charges with their ground state (28 atoms, 36 k-points, further k-points of its own for the field's response, spin-polarised): 10 min on 16 vCPUs (Intel Xeon).", "Together these used 60 vCPU-hours."]}}